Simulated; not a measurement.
{"formula": "K3FeCl5", "space_group": "I422", "property": "electric field gradients and quadrupole couplings", "method": {"name": "r²SCAN+U+rVV10 (U = 2.5 eV on Fe)", "program": "dft", "known_error": "In our tests on 74 crystals, none a known magnet or with a U, 83 quadrupole couplings lay typically 10% from the measured ones, but small ones can be far off, and in four salts with nearly degenerate d orbitals Fe's Mössbauer splittings were mostly 1.6 to 3 times too large."}, "notes": ["The gradients are for atoms at rest. Vzz is the tensor's principal value of largest size. A coupling is the size of eQVzz/h, for the isotope's tabulated quadrupole moment Q (Stone, IAEA, INDC(NDS)-0833, 2021). A site's number counts its element's sites in the structure's order.", "The gradients are those of the magnetic state, whose order, uneven filling of the orbitals or slight distortion can give a site a gradient or an asymmetry that the structure's symmetry forbids. Where it makes a site's atoms differ, the largest is given. An NQR line leaves out the hyperfine field of that order, which would split it.", "The remaining notes are on the crystal's structure and ground state.", "In our tests on five chlorides and bromides, the gap in r²SCAN with a U was up to 1.5 eV too narrow.", "r²SCAN+U+rVV10 can choose the wrong magnetic order, or give one to a crystal that really has none.", "With a U, an order of the d orbitals can distort a crystal far more than it really does."], "caution": "The crystal's structure or ground state is in some doubt; see the notes after the results.", "values": {"sites": {"K1": {"Vzz_1e21_V_per_m2": 0.21, "asymmetry": 0.0, "isotope": "39K", "quadrupole_coupling_size_MHz": 0.311, "highest_NQR_line_MHz": 0.155}, "K2": {"Vzz_1e21_V_per_m2": -1.68, "asymmetry": 0.0, "isotope": "39K", "quadrupole_coupling_size_MHz": 2.45, "highest_NQR_line_MHz": 1.22}, "K3": {"Vzz_1e21_V_per_m2": -1.84, "asymmetry": 0.24, "isotope": "39K", "quadrupole_coupling_size_MHz": 2.68, "highest_NQR_line_MHz": 1.35}, "Fe": {"Vzz_1e21_V_per_m2": 18.8, "asymmetry": 0.31}, "Cl1": {"Vzz_1e21_V_per_m2": 0.37, "asymmetry": 0.0, "Vzz_axis": "along c (towards a neighbouring K)", "isotope": "35Cl", "quadrupole_coupling_size_MHz": 0.731, "highest_NQR_line_MHz": 0.365}, "Cl2": {"Vzz_1e21_V_per_m2": 6.9, "asymmetry": 0.15, "Vzz_axis": "towards a neighbouring Fe", "isotope": "35Cl", "quadrupole_coupling_size_MHz": 13.6, "highest_NQR_line_MHz": 6.84}}}, "structure": {"cell": {"a": 8.268, "c": 14.194}, "sites": [["K", "2a", 0, 0, 0], ["K", "2b", 0, 0, 0.5], ["K", "8j", 0.1583, 0.6583, 0.25], ["Fe", "4c", 0, 0.5, 0], ["Cl", "4e", 0, 0, 0.266], ["Cl", "16k", 0.1429, 0.337, 0.1016]], "relaxed_in": "r²SCAN+U+rVV10 (U = 2.5 eV on Fe)", "starting_structure": "a calculated one from the Alexandria database"}, "ground_state": {"method": "r²SCAN+U+rVV10", "program": "dft", "energy_above_hull_meV_per_atom": 31, "magnetic_order": "antiferromagnetic", "kind_of_order_is_decided_in_this_method": false}, "notes_on_the_results": {"notes": ["By Löwdin's projections, Cl1's p orbital along the axis of Vzz holds 1.94 electrons, and the two across it 1.94 each on average; Cl2's p orbital along the axis of Vzz holds 1.82 electrons, and the two across it 1.94 each on average. These counts move charge from anions to cations, so they compare only between sites with like neighbours, and to about 0.03 electron. In our tests an imbalance of under 0.2 electron followed the gradient poorly.", "The remaining notes are on the crystal's structure and ground state.", "The crystal's relaxation began in space group I4/mcm with 18 atoms in the primitive cell, and didn't keep that symmetry.", "The magnetic order is undecided, since the lowest states are too close to rank with confidence.", "The electrons with a U may settle in several states, and this is the lowest that a search found in this cell."]}, "run_times": {"this_property": ["r²SCAN+U+rVV10 single point with electric field gradients (18 atoms, 75 k-points, spin-polarised): 52 s on 16 vCPUs (Intel Xeon).", "r²SCAN+U+rVV10 single point (18 atoms, 75 k-points, spin-polarised): 64 s on 16 vCPUs (Intel Xeon).", "Together these used 31 vCPU-minutes."]}}